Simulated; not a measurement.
{"formula": "Tl3ErTm2Te6", "space_group": "C2/m", "property": "band gap", "method": {"name": "HSE06, without phonons or spin–orbit coupling, but for the values that name the coupling", "program": "our DFT code", "known_error": "In our tests on six semiconductors with 4f electrons in the core, HSE06's gap was narrower than the measured one, mostly an edge of absorption, by 0.35 eV on average and by up to 0.6."}, "notes": ["HSE06's band edges were sought on its k-mesh, at points where the ground state's bands lie at or near their edges, and where its own levels pointed to a narrower gap. So a place that symmetry doesn't fix is usually taken from those bands, and is only rough.", "Real 4f levels can lie within the gap, and absorb light below it.", "Coordinates of k are in the reciprocal axes of the conventional cell.", "The remaining notes are on the crystal's structure and ground state.", "Er and Tm are calculated as trivalent, with their 4f electrons held in the core, so those moments and levels are left out. Their PAW files are pslibrary's, regenerated with an added f projector that was set by agreement with VASP.", "Tm's empty 4f level may really lie below the conduction band, and narrow the gap.", "The ground state's values with spin–orbit coupling are our DFT code's without it, plus the changes that VASP finds in r²SCAN, since our DFT code can't add it with our PAW files that hold 4f electrons in the core."], "caution": "The crystal's structure or ground state is in some doubt; see the notes after the results.", "structure": {"cell": {"a": 7.552, "b": 13.079, "c": 8.475, "beta": 107.28}, "sites": [["Tl", "2a", 0, 0, 0], ["Tl", "4g", 0, 0.3337, 0], ["Er", "2d", 0, 0.5, 0.5], ["Tm", "4h", 0, 0.1667, 0.5], ["Te", "4i", 0.2364, 0, 0.7121], ["Te", "8j", 0.238, 0.3328, 0.7125]], "relaxed_in": "r²SCAN+rVV10", "starting_structure": "a calculated one from the Alexandria database"}, "values": {"band_gap_eV": 0.97, "gap_type": "indirect", "valence_top_at": "zone-boundary point k = (0, 0, 0.5)", "conduction_bottom_at": "near k = (0.08, 1, −0.16)", "least_direct_gap_eV": 1.49, "least_direct_gap_at": "near k = (0, 0.1, 0.5)", "band_gap_with_spin_orbit_eV": 0.83, "least_direct_gap_with_spin_orbit_eV": 1.23}, "ground_state": {"method": "r²SCAN+rVV10", "program": "our DFT code", "energy_above_hull_meV_per_atom": 0, "band_gap_eV": 0.76, "band_gap_with_spin_orbit_eV": 0.62, "magnetic_order_without_4f_moments": "none"}, "notes_on_the_results": {"notes": ["The gap with spin–orbit coupling is HSE06's, less the 0.14 eV that the coupling takes from the gap in VASP's r²SCAN on this structure. That is only an estimate, and may be too wide, since VASP's band edges weren't searched for. The least direct gap with it is estimated in the same way. The coupling can't be added in our DFT code, since our PAW files with 4f electrons in the core are only scalar-relativistic.", "The remaining notes are on the crystal's structure and ground state.", "The ground state's band edges weren't searched for again with spin–orbit coupling, so its gap with that may be too wide."]}, "run_times": {"this_property": ["Our DFT code, HSE06 single point with band energies (12 atoms, 36 k-points, bands at 8 k-points): 14 min on 16 vCPUs (Intel Xeon)."]}}